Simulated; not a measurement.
{"formula": "GdNbO4", "space_group": "P2/c", "property": "Mössbauer parameters", "of": {"nucleus": "155Gd"}, "method": {"name": "r²SCAN", "program": "dft", "known_error": "In our tests its isomer shifts missed 17 measured ones by 0.02 mm/s on average, of a range of 0.7."}, "notes": ["The parameters are for atoms at rest. Velocities are for the γ ray of 86.5 keV. The coupling is eQVzz, for the ground level's tabulated quadrupole moment Q of +1270 mb (Stone, IAEA, INDC(NDS)-0833, 2021).", "The isomer shift is against a source in SmPd₃, from the density at the nucleus by a straight line that is fitted to the measured shifts of 17 sites. Thirteen of those sites are in closely related silicides, and none is in an oxide. In our tests on three metals, Vzz was 0.4 to 1.6 times the measured one.", "Spin–orbit coupling is left out, which can move the gradients at and beside Gd. In our tests it moved some heavy elements' by next to nothing, and Bi's in Bi₂Se₃ by over half.", "The gradients are those of the magnetic state, whose order, uneven filling of the orbitals or slight distortion can give a site a gradient or an asymmetry that the structure's symmetry forbids.", "The remaining notes are on the crystal's structure and ground state.", "In a wide-gap oxide of Ti, V, Nb, Ta, Mo or W, the gap in r²SCAN is typically 0 to 15% below the measured edge of absorption, by our tests.", "r²SCAN can choose the wrong magnetic order, or give one to a crystal that really has none."], "structure": {"cell": {"a": 5.154, "b": 5.495, "c": 5.363, "beta": 95.86}, "sites": [["Gd", "2e", 0, 0.2404, 0.25], ["Nb", "2f", 0.5, 0.6999, 0.25], ["O", "4g", 0.2555, 0.0836, 0.5995], ["O", "4g", 0.2668, 0.4397, 0.9811]], "relaxed_in": "r²SCAN", "starting_structure": "a calculated one from the Alexandria database"}, "values": {"sites": {"Gd": {"isomer_shift_mm_per_s": 0.57, "quadrupole_coupling_mm_per_s": -2.94, "Vzz_1e21_V_per_m2": -6.69, "asymmetry": 0.69, "Vzz_axis": "along c"}}}, "ground_state": {"method": "r²SCAN", "program": "dft", "energy_above_hull_meV_per_atom": 0, "magnetic_order": "antiferromagnetic"}, "notes_on_the_results": {"notes": ["No hyperfine field is given, since in our tests at Eu and Gd its contact part was 3 to 8 times the whole measured field."]}, "run_times": {"this_property": ["r²SCAN single point with electric field gradients (12 atoms, 280 k-points, spin-polarised): 27 s on 16 vCPUs (AMD EPYC)."]}}